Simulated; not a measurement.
{"series": "On bare amorphous HfO₂, one Hf atom takes one tfac after another", "what_changes": "their number", "about": "These values are gathered from the members' own records, and the series may have further members that aren't given here. A pair of members is compared in the methods that have both. The methods disagree on it if two put it in opposite orders, each by more than any stated margin, and it's otherwise too close to tell if one is within that margin. Signs are counted likewise. A percentage is null where the mean size is within the margin. Agreement between methods doesn't show that they're right.", "quantities": [{"quantity": "the energy to take up the last ligand from its acid, in eV", "methods_and_checks": ["A model of a step in thermal atomic layer etching. Materials and reagents are varied systematically, so this pair needn't be a known or workable etch. Each value is the energy of its equation's right side less the left, so a large positive one is a very unfavourable step. What isn't in square brackets is a gas. Each gas is the one written molecule, though some would condense or form dimers, as those of Al and Ga do strongly. Plane-wave PAW DFT, with no zero-point terms. Learned potentials proposed the structures, r²SCAN+rVV10 converged them, and any other method is a single point on those. RPBE has no dispersion term, so can put a state that dispersion binds, as it does a large adsorbed molecule, far too high. This sort missed our check against whether acetylacetone etches oxide powders continuously, a little or not at all, which tests only an order. Over 9 cases, the energy of an atom's whole removal from one flat face in r²SCAN+rVV10 put 7 of 20 like pairs (35%) in the measured order, where the mark was 75% and chance gives 50%. So these energies alone don't tell which oxides an acid etches. No other acid was tested. Split afterwards, 4 of 6 pairs of one valence were right, but only 3 of the other 14. The likely reason is that these energies lack the entropy of the gas that is used up, and so favour a metal that takes more ligands. With two or more ligands on the atom, one search alone can miss a far lower form. "], "members": [{"member": "1", "note": "[surface] + Htfac → [Hf with 1 tfac, 1 H]. tfac is trifluoroacetylacetonate. Its own record lists a doubt.", "r²SCAN+rVV10": -3.31, "HSE06-D3(BJ)": -3.29, "rev-vdW-DF2": -2.83, "RPBE": -1.54, "ωB97M-V": -3.45}, {"member": "2", "note": "[Hf with 1 tfac, 1 H] + Htfac → [Hf with 2 tfac, 2 H]. tfac is trifluoroacetylacetonate. By a learned potential, the surface with 2 tfac on its Hf atom and 2 H on its O atoms is metastable by about 0.4 eV. Its own record lists a doubt.", "r²SCAN+rVV10": -1.93, "HSE06-D3(BJ)": -1.79, "rev-vdW-DF2": -1.39, "RPBE": 0.59, "ωB97M-V": -2.11}, {"member": "3", "note": "[Hf with 2 tfac, 2 H] + Htfac → [Hf with 3 tfac, 3 H]. With 3 tfac, the Hf atom has moved 2.9 Å from its site, and is already partly removed. tfac is trifluoroacetylacetonate. By a learned potential, the surface with 3 tfac on its Hf atom and 3 H on its O atoms is metastable by about 0.7 eV. Its own record lists a doubt.", "r²SCAN+rVV10": -1.07, "HSE06-D3(BJ)": -1.06, "rev-vdW-DF2": -1.05, "RPBE": -0.59, "ωB97M-V": -1.04}, {"member": "4", "note": "[Hf with 3 tfac, 3 H] + Htfac → [Hf with 4 tfac, 4 H]. With 3 tfac, the Hf atom has moved 2.9 Å from its site, and is already partly removed. With 4 tfac, the Hf atom has moved 5.3 Å from its site, and is already partly removed. tfac is trifluoroacetylacetonate. By a learned potential, the surface with 3 tfac on its Hf atom and 3 H on its O atoms is metastable by about 0.7 eV. Its own record lists a doubt.", "r²SCAN+rVV10": -0.96, "HSE06-D3(BJ)": -0.71, "rev-vdW-DF2": -0.67, "RPBE": 0.57, "ωB97M-V": -1.06}], "agreement": {"margin": 0.03, "all methods but RPBE": {"on_each_member's_sign": {"agree": 4, "disagree": 0}, "on_each_pair's_order": {"agree": 5, "disagree": 0, "too_close_to_tell": 1}}, "all methods": {"on_each_member's_sign": {"agree": 2, "disagree": 2}, "on_each_pair's_order": {"agree": 3, "disagree": 1, "too_close_to_tell": 2}}, "HSE06-D3(BJ) against r²SCAN+rVV10": {"on_each_member's_sign": {"agree": 4, "disagree": 0}, "on_each_pair's_order": {"agree": 6, "disagree": 0}, "mean_difference": 0.105, "mean_absolute_difference_as_percent_of_the_mean_size": 5.8, "mean_absolute_difference_in_changes_between_members_as_percent_of_their_mean_size": 10.6}, "rev-vdW-DF2 against r²SCAN+rVV10": {"on_each_member's_sign": {"agree": 4, "disagree": 0}, "on_each_pair's_order": {"agree": 6, "disagree": 0}, "mean_difference": 0.333, "mean_absolute_difference_as_percent_of_the_mean_size": 18.3, "mean_absolute_difference_in_changes_between_members_as_percent_of_their_mean_size": 22.1}, "ωB97M-V against r²SCAN+rVV10": {"on_each_member's_sign": {"agree": 4, "disagree": 0}, "on_each_pair's_order": {"agree": 5, "disagree": 0, "too_close_to_tell": 1}, "mean_difference": -0.0975, "mean_absolute_difference_as_percent_of_the_mean_size": 6.2, "mean_absolute_difference_in_changes_between_members_as_percent_of_their_mean_size": 8.5}, "RPBE against r²SCAN+rVV10": {"on_each_member's_sign": {"agree": 2, "disagree": 2}, "on_each_pair's_order": {"agree": 4, "disagree": 1, "too_close_to_tell": 1}, "mean_difference": 1.57, "mean_absolute_difference_as_percent_of_the_mean_size": 86.7, "mean_absolute_difference_in_changes_between_members_as_percent_of_their_mean_size": 80.4}}}]}